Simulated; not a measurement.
{"formula": "Cu2Al2Se3S", "space_group": "C2", "property": "surface energy and band edges", "of": {"face": "(0 0 1)", "terminations": ["Se, with Al at 0.64 Å beneath it as cut", "Cu, with Se at 0.73 Å beneath it as cut"]}, "method": {"name": "r²SCAN on a slab, with HSE06 for the band edges that are marked so", "program": "dft", "known_error": "In our tests on ten faces, ionisation energies were on average 0.4 eV off in HSE06 and 0.8 in r²SCAN, and up to 1.1 and 1.7 too low (MgO), and seven faces' affinities 0.3 and 0.4 eV off on average, and up to 0.9 and 1.2; the surface energy is untested."}, "notes": ["The cut breaks 5.9 Cu–Se (2.42 to 2.43 Å), 3.0 Al–Se (2.40 Å) and 3.0 Cu–S (2.28 Å) bonds per nm², for the two new faces together.", "The slab's two sides differ, so its energy and stress are their means, and any pair of numbers is in the order of the terminations.", "The slab is bare and stoichiometric. A learned potential (PET-OMat) chose its cut and starting positions, from which r²SCAN relaxed it, with its middle held. A reconstruction may have been missed.", "The remaining notes are on the crystal's structure and ground state.", "r²SCAN puts Cu's and Ag's filled d levels too high, so such a compound's gap is typically 0.6 to 1.1 eV too narrow, and can close."], "caution": "Some of these results are doubtful; see the notes after them.", "values": {"mean_surface_energy_J_per_m2": 0.51, "ionisation_energy_eV": [5.43, 5.2], "electron_affinity_eV": [3.75, 3.52], "ionisation_energy_hse06_eV": [6.07, 5.84], "electron_affinity_hse06_eV": [3.6, 3.38], "mean_tensile_surface_stress_averaged_over_directions_N_per_m": 0.0, "outer_atoms_move_out_from_slab_middle_A": [{"Se": 0.02}, {"Cu": -1.07}]}, "structure": {"cell": {"a": 12.183, "b": 5.52, "c": 5.516, "beta": 116.53}, "sites": [["Cu", "4c", 0.1179, 0, 0.8519], ["Al", "4c", 0.1227, 0.4793, 0.3787], ["Se", "2a", 0, 0.7332, 0], ["Se", "4c", 0.2502, 0.7341, 0.7502], ["S", "2b", 0, 0.2471, 0.5]], "relaxed_in": "r²SCAN", "starting_structure": "a calculated one from the Open Quantum Materials Database", "slab": {"atoms": 40, "thickness_A": 24.7, "surface_cell": {"a": 5.52, "b": 6.69, "gamma": 65.6}}}, "ground_state": {"method": "r²SCAN", "program": "dft", "energy_above_hull_meV_per_atom": 4, "magnetic_order": "none"}, "notes_on_the_results": {"notes": ["Relaxing moves Cu atoms by up to 1.2 Å, so the values are of a face that has rearranged, and may no longer end as it was cut."]}, "run_times": {"this_property": ["The learned potential PET-OMat, first guess at the structure, which DFT may not use (8 atoms): 8 s on 4 vCPUs (Intel Xeon).", "The learned potential PET-OMat, screening and relaxations of candidate slabs, 3 runs (at most 128 atoms): from 50 s (1 face) to 2.5 min (15 faces) on 16 vCPUs, summing to 4.5 min.", "r²SCAN single point, 8 runs (40 atoms, 12 k-points, cell with vacuum): 22 to 38 s each on 16 vCPUs (AMD EPYC), summing to 3.8 min.", "r²SCAN single point, 11 runs: from 10 s (8 atoms, 60 k-points) to 56 s (24 atoms, 12 k-points, cell with vacuum) on 4 vCPUs, summing to 5.2 min.", "r²SCAN relaxation in a fixed cell, 8 runs (9 k-points, cell with vacuum): from 14 s (24 atoms, 5 steps) to 36 s (40 atoms, 4 steps) on 16 vCPUs (AMD EPYC), summing to 3.4 min.", "r²SCAN single point with band energies, 4 runs (40 atoms, 12 k-points, bands at 29 k-points, cell with vacuum): 62 to 95 s each on 16 vCPUs (AMD EPYC), summing to 4.9 min.", "r²SCAN single point with band energies, 2 runs (8 atoms, bands at 1 k-point): 8 s (50 k-points) and 10 s (60 k-points) on 4 vCPUs (AMD EPYC).", "HSE06 single point with band energies (8 atoms, 60 k-points, bands at 2 k-points): 31 s on 16 vCPUs (AMD EPYC).", "HSE06 single point, 4 runs (24 atoms, 6 k-points, cell with vacuum): 4.2 to 5.0 min each on 16 vCPUs (AMD EPYC), summing to 18 min.", "Together these used 9.9 vCPU-hours.", "These runs were for 4 cuts of its faces together."]}}